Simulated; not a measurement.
{"formula": "BaCu2S2", "space_group": "Pnma", "property": "core-level shift in X-ray photoemission", "of": {"line": "Cu 2p", "reference": "copper, in space group 225"}, "method": {"name": "r²SCAN without spin–orbit coupling, with a core electron taken out of one atom in a supercell of 60 atoms, and the valence electrons relaxed (ΔSCF). Our own script subtracts the reference crystal's result", "program": "VASP 6.6.1, with our DFT code and pydefect 0.10.1 for a charged supercell's images", "known_error": "In our tests on 31 lines of mostly covalent crystals with a gap and no oxygen or halogen, it missed the measured shifts by 0.3 eV on average, usually too high, and by about 0.9 in diamond, AlN and ZnS, while in ionic oxides most shifts were about 1 eV too high."}, "notes": ["The hole leaves the supercell charged. The screening part includes a correction of +0.24 eV for its periodic images, with the electrons' permittivity of 7.5 to 8.6 that our DFT code gives in r²SCAN.", "Counted from the valence band's top, as the known error's measurements of such crystals are too, a shift tells as much of that top as of the atom's charge. Counted from the Fermi level, as most spectra are, the line would lie higher by up to that top's real distance from the conduction band. The top is r²SCAN's, whose error differs between kinds of state, so a small shift between two crystals with unlike tops may be the functional's.", "The sites of Cu are numbered as the structure lists them, and a value without a site is the mean over its atoms.", "A positive shift is a higher binding energy than the reference's. The initial-state part is from the level's depth in the ground state, and the screening part is positive where the hole is screened less well than in the reference. Satellites, vibrations and surfaces are left out.", "The level's depth is from the crystal's own cell, and the screening part from two runs of the supercell with the same settings, with the hole and without. There the hole's atom is a species of its own, and the others may have softer PAW files.", "The reference was calculated at its measured structure.", "The remaining notes are on the crystal's structure and ground state.", "A real form can lie above another if it is made at high pressure or temperature. DFT can also misrank two forms, as r²SCAN puts rutile above anatase, and hcp Co above bcc.", "r²SCAN puts Cu's and Ag's filled d levels too high, so such a compound's gap is typically 0.6 to 1.1 eV too narrow, and can close."], "values": {"binding_energy_from_the_valence_band_top_eV": 932.78, "binding_energy_shift_eV": 0.08, "initial_state_part_eV": -1.0, "screening_part_eV": 1.08, "binding_energy_from_the_valence_band_top_by_site_eV": {"Cu1": 932.73, "Cu2": 932.82}, "binding_energy_shift_by_site_eV": {"Cu1": 0.03, "Cu2": 0.12}, "initial_state_part_by_site_eV": {"Cu1": -1.07, "Cu2": -0.94}, "screening_part_by_site_eV": {"Cu1": 1.1, "Cu2": 1.06}, "counted_from": "the valence band's top", "reference_counted_from": "the Fermi level"}, "structure": {"cell": {"a": 9.238, "b": 4.026, "c": 10.356}, "sites": [["Ba", "4c", 0.2394, 0.25, 0.1759], ["Cu", "4c", 0.0567, 0.25, 0.8858], ["Cu", "4c", 0.0828, 0.25, 0.4561], ["S", "4c", 0.3433, 0.25, 0.4586], ["S", "4c", 0.4814, 0.25, 0.8332]], "relaxed_in": "r²SCAN", "starting_structure": "a measured one from the Crystallography Open Database"}, "ground_state": {"method": "r²SCAN", "program": "our DFT code", "energy_above_hull_meV_per_atom": 9, "magnetic_order": "none"}, "notes_on_the_results": {"notes": ["The remaining notes are on the crystal's structure and ground state.", "The crystal lies 9 meV per atom above another structure of this formula, one from our own calculations in space group P2_1/c."]}, "run_times": {"this_property": ["Our DFT code, r²SCAN DFPT permittivity and Born charges with their ground state (20 atoms, 60 k-points, 200-point k-mesh for the density and further k-points of its own for the field's response): 2.5 min on 16 vCPUs (AMD EPYC).", "pydefect, image-charge correction: 2 s on 4 vCPUs (AMD EPYC).", "Its runs, timed or not, include those on its reference."]}}